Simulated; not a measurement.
{"formula": "PdAuSn2", "space_group": "P-3m1", "property": "Bader charges", "method": {"name": "r²SCAN, with Bader's analysis of the density", "program": "our DFT code", "known_error": "In our tests on over 100 crystals, our DFT code's and VASP's mean charges of an element differed by 0.01 e in the median, and by about 0.3 e at most, in perchlorates, where our DFT code's match a calculation with all the electrons."}, "notes": ["A Bader charge is not an oxidation state: in a salt it's usually smaller, and in an alloy it also counts how the atoms share the space.", "Our own script averages the atoms' charges, and gives any maximum of the density on a bond between two like atoms of a non-metal or metalloid to those atoms.", "Electrons between the atoms, as in an electride, count as an atom's unless the density has a maximum there.", "The values leave out spin–orbit coupling."], "structure": {"cell": {"a": 4.179, "c": 5.637}, "sites": [["Pd", "1a", 0, 0, 0], ["Au", "1b", 0, 0, 0.5], ["Sn", "2d", "1/3", "2/3", 0.2349]], "relaxed_in": "r²SCAN", "starting_structure": "a calculated one from the Materials Project"}, "values": {"mean_charges_e": {"Pd": -0.59, "Au": -0.76, "Sn": 0.67}, "mean_basin_volumes_Å3": {"Pd": 19.6, "Au": 23.7, "Sn": 21.0}}, "ground_state": {"method": "r²SCAN", "program": "our DFT code", "energy_above_hull_meV_per_atom": 0, "magnetic_order": "none"}, "run_times": {"this_property": ["Our DFT code, r²SCAN single point with Bader charges (4 atoms, 2,916 k-points): 20 s on 4 vCPUs (AMD EPYC)."]}}